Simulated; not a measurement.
{"fragment": "HCO", "formula": "CHO", "covered_by": "CO*, 8 in the cell, or 7.8 a nm²", "face": "Ir(111)", "about": "Part of a network of reactions for the thermal atomic layer deposition of Ir on itself. The slab was cut from the crystal at rev-vdW-DF2's lattice (a = 3.859 Å), and is 11.1 Å thick, with its lowest 67% of atoms held. In rev-vdW-DF2's tests of this slab with Cl, CO and an adatom, a finer k-mesh than the energies' moved an energy of adsorption by up to 0.02 eV (1.0%), a wider cell (where the site was the same) by 0.05 eV (2.3%), and more held layers by 0.06 eV (2.9%), where the percentages are of those energies' mean size.", "method": "Plane-wave PAW DFT in our DFT code. rev-vdW-DF2 made the structures and vibrations, from starts that learned potentials proposed, and r²SCAN+rVV10, optB88-vdW and RPBE are single points on those structures. optB88-vdW is close kin to rev-vdW-DF2, so their agreement shows little. RPBE has no dispersion, so it binds large fragments too weakly, to the slab and to each other. A star marks what is adsorbed. Energies are electronic, with no zero-point energy unless they say so. PET-MAD ran with D3 dispersion. The slab is Ir96, with its lowest 64 atoms held, in a cell of 1.03 nm² by 27.5 Å, with a dipole correction. Its k-mesh is 2×2 shifted for structures and 3×3 shifted for energies, which are extrapolated from a Gaussian smearing of 0.2 eV. Each energy had a search for lower electronic states. rev-vdW-DF2's also tested for a magnet, and the other methods have spin only where it found one. In a bond or a structure the slab's atoms are marked (s) and the layer's (l), and z is from the slab's highest atom under the layer alone. Atoms count as bonded within 1.22 times the sum of their covalent radii plus 0.1 Å, and hollows of different stacking aren't told apart. Wavenumbers are with the slab held still, so by the reduced mass the stretch of a bond to one of its atoms is too low, by up to about half where that atom is much the lighter. The layer is held still too, so the stretch of a heavy atom's bond to one of its light atoms can be several times too low. The layer's copies are spectators, and whatever the equation names is added to them. Every structure has that same count, which stay whole on the slab but are arranged anew, and its energy is taken against the layer alone, as its own search arranged it, which needn't be the lowest way. What is added can squeeze the spectators into the rest of a small cell, which can cost more than on a wide face at this coverage. Only a metal atom that is added, bare or in a complex, may bond to spectators, and not if one of its ligands is their like. Any other bond to one counts as another species, and so as another step. Whether such a layer would form, or last at a process's temperature, isn't tested here.", "the_layer_alone_in_rev-vdW-DF2": {"copies_by_their_bonds": {"C to 1 Ir": 8}}, "known_errors": ["Against 9 binding energies of H, O and small molecules on Ru, Rh and Ir, derived from measurements, the mean absolute error was 0.33 eV (29% of the mean size) in rev-vdW-DF2, 0.49 (43%) in r²SCAN+rVV10, 0.33 (29%) in optB88-vdW and 0.29 (25%) in RPBE. In rev-vdW-DF2, all of them were too strong. RPBE's error is mostly that of NH₃ and two alkanes, which it binds too weakly or not at all. In rev-vdW-DF2, 7 differences between them of over 0.2 eV (0.61 on average) were 25% off, and 100% had the right sign. So rev-vdW-DF2 missed our pass mark (0.2 eV and 25%, with differences under 50% off and 85% right in sign). Trends between faces are barely tested. No measured case had a halogen, a precursor or a large ligand, or was on Mo or a compound.", "That check is of clean faces. Among spectators only two values were checked, water's binding among O on Ru and CO's barrier to burning among O on Rh (with 0.44 of a layer, against the measured 0.5), and the mean absolute error was 0.18 eV (20% of the mean size) in rev-vdW-DF2, 0.33 (37%) in r²SCAN+rVV10, 0.18 (21%) in optB88-vdW and 0.27 (30%) in RPBE. These are too few for a pass.", "A lower arrangement may exist. A fragment that is no step's reactant has seldom had such a start.", "Of 161 random states and tops on covered faces, a search twice as long from another seed found one lower by over 0.1 eV for 29 (18%), by 1.12 eV at most, and only a higher one for 25. It found one for 1 of the 2 that had none.", "In 14 random cases with no spin in the narrower cells, VASP's r²SCAN+rVV10 gave the saddles' heights over their two ends within 0.008 eV of this program's on average (1.0% of their mean size), and 0.04 eV at worst."], "search": "The learned potential PET-MAD relaxed 72 starts, and then 32 changes to the lowest. Some were set aside, as it broke up (8 starts); it bonded to a spectator (4 starts). Another learned potential relaxed the lowest again. DFT relaxed 5 of the proposed structures.", "reaction": "CH4(g) + H2O(g) → HCO* + 2.5 H2(g)", "its_energy_eV": {"covered": {"rev-vdW-DF2": 1.47, "r²SCAN+rVV10": 1.49, "optB88-vdW": 1.42, "RPBE": 2.47, "range": "1.05 eV, 61% of their mean size (0.07 eV without RPBE)", "signs": "agree"}, "clean": {"rev-vdW-DF2": 1.14, "r²SCAN+rVV10": 1.19, "optB88-vdW": 1.09, "RPBE": 1.79}}, "rise_from_the_clean_face_eV": {"rev-vdW-DF2": 0.33, "r²SCAN+rVV10": 0.3, "optB88-vdW": 0.33, "RPBE": 0.68, "range": "0.38 eV, 93% of their mean size (0.03 eV without RPBE)", "signs": "agree"}, "in_rev-vdW-DF2": {"bonded": "C to 1 Ir; O to 1 Ir", "bonded_on_the_clean_face": "C to 1 Ir; O to 1 Ir", "bonds_to_the_slab_Å": {"C1–Ir(s)": [1.96], "O3–Ir(s)": [2.18]}, "own_bonds_Å": {"C1–H2": 1.11, "C1–O3": 1.26}, "bader_charge_e": -0.24, "bader_charges_e": {"C1": 0.67, "H2": 0.11, "O3": -1.03}, "work_function_eV": {"the_layer_alone": 6.23, "with_it": 6.07}, "wavenumbers_cm-1": "133 239 270 388 630 816 1227 1385 2901", "to_the_nearest_spectators_Å": ["H2–O(l) 2.42", "O3–C(l) 3.01", "O3–C(l) 3.04"], "structure_Å": "C1 0.00 0.00 1.74; H2 0.58 0.03 2.68; O3 -1.26 -0.01 1.87; Ir(s) 0.78 -0.03 -0.05; Ir(s) -1.86 -0.03 -0.23; O(l) 2.99 -0.02 2.91; C(l) -2.92 2.50 1.80; C(l) -2.91 -2.56 1.79"}, "run_times": ["a search for a fragment's layers with the learned potential PET-MAD (136 atoms): 3,047 s on 16 vCPUs (AMD EPYC).", "anneals by molecular dynamics, and relaxations with a learned potential, and not DFT (112 atoms): 83 s on one shared H100.", "relaxations with a learned potential, and not DFT, 2 runs (112 to 115 atoms): 1 to 2 s each on one shared H100.", "rev-vdW-DF2 relaxation of a slab in our DFT code, 10 runs (112 to 115 atoms): 79 to 385 s each on 16 vCPUs (AMD EPYC, Intel Xeon).", "rev-vdW-DF2 single point on a slab in our DFT code, with a search for lower electronic states, 3 runs (112 to 115 atoms): 47 to 1,453 s each on 16 vCPUs (AMD EPYC, Intel Xeon).", "a search for a fragment's poses with the learned potential PET-MAD (99 atoms): 181 s on 16 vCPUs (AMD EPYC).", "a search for a fragment's poses among spectators with the learned potential PET-MAD (115 atoms): 405 s on 16 vCPUs (Intel Xeon).", "r²SCAN+rVV10 single point on a slab in our DFT code, with a search for lower electronic states, 2 runs (112 to 115 atoms): 358 to 759 s each on 16 vCPUs (AMD EPYC, Intel Xeon).", "optB88-vdW single point on a slab in our DFT code, with a search for lower electronic states, 2 runs (112 to 115 atoms): 72 to 251 s each on 16 vCPUs (AMD EPYC, Intel Xeon).", "RPBE single point on a slab in our DFT code, with a search for lower electronic states, 2 runs (112 to 115 atoms): 49 to 202 s each on 16 vCPUs (AMD EPYC, Intel Xeon).", "rev-vdW-DF2 force constants of an adsorbate by finite differences in our DFT code (115 atoms): 551 s on 16 vCPUs (AMD EPYC)."]}